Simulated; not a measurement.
{"formula": "PbSe", "space_group": "Fm-3m", "property": "the elastic constants, and the bulk, shear and Young's moduli", "method": {"name": "small strains, starting from the crystal as relaxed in revTPSS", "program": "VASP 6.6.1", "run_in": "revTPSS", "as_run": ["VASP strained the relaxed crystal, in revTPSS."], "in_general": "The cell is strained slightly along each independent direction, its atoms are relaxed, and the elastic constants are read from the stresses, in the ground state's own method and magnetic order. The moduli are Hill's means for a dense polycrystal at 0 K. They say how a perfect crystal gives at first, and nothing of when it yields or breaks. Our DFT code, VASP or ABINIT gives the forces and stresses, and our own scripts fit the constants to them. Outside our DFT code they also relax the atoms, and they correct VASP's stress for its cutoff."}, "notes": ["VASP strained the relaxed crystal, in revTPSS."], "caution": "Some of these results are doubtful; see the notes after them.", "values": {"bulk_modulus_in_GPa": 51, "shear_modulus_in_GPa": 28, "Young's_modulus_in_GPa": 70}, "structure": {"cell": {"a": 6.154}, "sites": [["Pb", "4a", 0, 0, 0], ["Se", "4b", 0.5, 0.5, 0.5]], "relaxed_in": "revTPSS", "starting_structure": "a measured one from the Crystallography Open Database"}, "notes_on_the_results": {"notes": ["Elastic constants in GPa (atoms relaxed under strains of about 1%): C₁₁ = 132, C₁₂ = 10.8, C₄₄ = 15.4.", "A polycrystal, by Hill's mean: bulk modulus 51.1 GPa, shear modulus 27.7 GPa, Young's modulus 70.4 GPa, Poisson's ratio 0.27. The crystal is so anisotropic that the mean is only a rough guide, since Reuss's and Voigt's bounds put the shear modulus between 22.0 and 33.5 GPa."]}, "run_times": {"this_calculation": ["The learned potential PET-OMat, finite-difference Hessian to precondition DFT's relaxation, 2 runs (2 atoms): 1 s each on 4 vCPUs (AMD EPYC).", "VASP, revTPSS relaxation in a fixed cell for the elastic constants, 2 runs (2 atoms, 1,024 k-points, 1 step): 43 to 49 s each on 16 vCPUs (AMD EPYC).", "Together these used 25 vCPU-minutes."]}}